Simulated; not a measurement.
{"formula": "Cu6VWSe8", "space_group": "F-43m", "property": "band gap and magnetic moments under pressure", "method": {"name": "r²SCAN, from cells of slightly less and more volume with the shape and atoms relaxed, at 0 K", "program": "dft", "known_error": "In our tests of r²SCAN on nine mostly stiff crystals without moments, the gap's dE/d ln V was on average 1.0 eV from the measured one and its dE/dP 7 meV per GPa, though a soft crystal's error per GPa can be many times that, and those tests say nothing of a magnet's slopes."}, "notes": ["The slopes leave out spin–orbit coupling, which can change them.", "The remaining notes are on the crystal's structure and ground state.", "r²SCAN can choose the wrong magnetic order, or give one to a crystal that really has none."], "caution": "The crystal's structure or ground state is in some doubt; see the notes after the results.", "values": {"gap_slope_with_pressure_meV_per_GPa": -31.1, "gap_slope_with_log_volume_eV": 1.17, "least_direct_gap_slope_with_log_volume_eV": null, "log_moment_slope_with_log_volume": 0.26, "hydrostatic_bulk_modulus_GPa": 37.6}, "structure": {"cell": {"a": 11.235}, "sites": [["Cu", "24f", 0.2509, 0, 0], ["V", "4a", 0, 0, 0], ["W", "4b", 0.5, 0.5, 0.5], ["Se", "16e", 0.1226, 0.1226, 0.1226], ["Se", "16e", 0.623, 0.623, 0.623]], "relaxed_in": "r²SCAN", "starting_structure": "a calculated one, made by putting other elements into a structure from the Materials Project or the Crystallography Open Database and relaxing it with the learned potential PET-OMat"}, "ground_state": {"method": "r²SCAN", "program": "dft", "energy_above_hull_meV_per_atom": 25, "band_gap_eV": 0.13, "band_gap_with_spin_orbit_eV": 0.1, "magnetic_order": "ferromagnetic", "kind_of_order_is_decided_in_this_method": false}, "notes_on_the_results": {"notes": ["With 1% less and more volume (steps of 0.01 in ln V), and the shape and atoms relaxed, in the same magnetic order, the pressure changes by +0.38 and −0.37 GPa, which is a bulk modulus of 37.6 GPa.", "The r²SCAN gap changes by −12 meV when squeezed and by +11 meV when stretched, so dE/d ln V is 1.17 eV and dE/dP is −31.1 meV per GPa.", "The least direct gap is given no slope, since the cell folds the bands of a smaller one.", "The integral of the spin density's size, which is 0.10 μB per atom, changes by −0.27% when squeezed and by +0.25% when stretched, so d ln m/d ln V is 0.26. The net moment doesn't change.", "The remaining notes are on the crystal's structure and ground state.", "A distortion to a lower symmetry strains the crystal by up to 0.9% and shifts atoms by up to 0.03 Å, which is averaged out in the structure that is given.", "The ground state's band edges weren't searched for again with spin–orbit coupling, so its gap with that may be too wide.", "Calculated moments can open a gap as narrow as this crystal's in one that is really a metal, as r²SCAN's do in TaSe₂, though a real gap may also be wider."]}, "run_times": {"this_property": ["r²SCAN relaxation in a fixed cell, 5 runs (32 atoms, 64 k-points, spin-polarised): from 51 s (2 steps) to 4.0 min (4 steps) on 16 vCPUs, summing to 8.9 min.", "r²SCAN single point, 3 runs (16 atoms, 5×5×5 k-mesh, spin-polarised): 2.3 to 2.5 min each on 4 vCPUs (Intel Xeon), summing to 7.2 min.", "r²SCAN single point with band energies, 3 runs (16 atoms, 5×5×5 k-mesh, bands at 61 k-points, spin-polarised): 60 to 89 s each on 16 vCPUs (Intel Xeon), summing to 3.7 min.", "Together these used 3.8 vCPU-hours."]}}